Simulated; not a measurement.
{"formula": "Zr5Ga2C3", "space_group": "R-3m", "property": "relaxed structure and formation energy", "method": {"name": "r²SCAN", "program": "dft", "known_error": "On alloys and other crystals with few anions or none in our tests, it missed measured formation enthalpies by 0.05 eV per atom and volumes by 1.5% on average. Its competing phases and elements may have used any of our builds. Put on one zero, their energies agreed within 0.13 meV per atom in nine of ten, but about one magnetic run in fifty ended in another state."}, "notes": ["A learned potential took the relaxation's first steps, and DFT finished it. No distortion of lower symmetry was looked for, except any that an order of spins or orbitals brings, so the crystal may be unstable against one.", "The hull is built from a list of measured and predicted phases of these elements, in the same method. Most of those were relaxed by a learned potential and then loosely by DFT, which in a few left the potential's cell as it was.", "In our tests the cohesive energies of 22 transition metals missed by 0.4 eV per atom on average, and a compound carries its elements' errors in proportion.", "The states at the Fermi level are averaged over about 0.1 eV.", "A label such as Zr1 counts that element's sites, in the structure's order.", "The formation energy is relative to ω-Zr (lower in r²SCAN than its usual form), α-Ga and graphite.", "Our list of phases has no other structure of this formula, so none was compared."], "values": {"formation_energy_eV_per_atom": -0.882, "energy_above_hull_meV_per_atom": 16, "cohesive_energy_eV_per_atom": 6.58, "band_gap_eV": 0.0, "states_at_fermi_level_per_eV_per_atom": 0.26, "unenhanced_sommerfeld_coefficient_mJ_per_K2_per_mol_of_atoms": 0.62, "density_g_per_cm3": 6.46, "volume_Å3_per_atom": 16.24, "magnetic_order": "none", "dimensions_of_bonding": 3, "is_polar": false, "nearest_neighbours_Å": {"Zr–C": 2.26, "Zr–Ga": 2.97}, "neighbours": {"Zr1": "6 C at 2.39 Å and 12 Zr (6 at 3.23 and 6 at 3.34 Å) [ZrC₆ octahedron]", "Zr2": "3 C at 2.31 Å, 3 Ga at 2.97 Å and 9 Zr (3 at 3.18 and 6 at 3.34 Å)", "Zr3": "3 C at 2.26 Å, 3 Ga at 2.99 Å and 9 Zr (3 at 3.23 and 6 at 3.34 Å)", "Ga": "6 Zr (3 at 2.97 and 3 at 2.99 Å) and 6 Ga at 3.34 Å [anticuboctahedron]", "C1": "6 Zr at 2.31 Å [CZr₆ octahedron]", "C2": "6 Zr (3 at 2.26 and 3 at 2.39 Å) [CZr₆ octahedron, angles 88 to 95°]"}, "lowest_mixture_of_other_formulas": [{"formula": "Zr4GaC3", "space_group": "P6_3/mmc", "share_of_atoms": 0.8, "formation_energy_eV_per_atom": -0.941, "structure_is_from": "OQMD"}, {"formula": "ZrGa", "space_group": "I4_1/amd", "share_of_atoms": 0.2, "formation_energy_eV_per_atom": -0.724, "structure_is_from": "the Materials Project"}], "energy_above_that_mixture_meV_per_atom": 16}, "structure": {"cell": {"a": 3.34, "c": 50.445}, "sites": [["Zr", "3a", 0, 0, 0], ["Zr", "6c", 0, 0, 0.1918], ["Zr", "6c", 0, 0, 0.2819], ["Ga", "6c", 0, 0, 0.0967], ["C", "3b", 0, 0, 0.5], ["C", "6c", 0, 0, 0.3614]], "relaxed_in": "r²SCAN", "before_relaxation": {"source": "a calculated one, made by putting other elements into a structure from the Materials Project or the Crystallography Open Database and relaxing it with the learned potential PET-OMat", "space_group": "R-3m", "cell": {"a": 3.337, "c": 50.71}, "sites": [["Zr", "3a", 0, 0, 0], ["Zr", "6c", 0, 0, 0.1916], ["Zr", "6c", 0, 0, 0.282], ["Ga", "6c", 0, 0, 0.0966], ["C", "3b", 0, 0, 0.5], ["C", "6c", 0, 0, 0.3613]]}}, "notes_on_the_results": {"notes": ["Through its 6 C, Zr1 shares edges with 12 Zr, and corners with 6 Zr (Zr–C–Zr 175°). Through their 3 C, Zr2 and Zr3 each share edges with 3 Zr, and corners with 9 Zr (Zr–C–Zr 93 to 180°). That count leaves out Ga.", "No lower state came from starting with parallel spins."]}, "run_times": {"relaxation_and_ground_state": ["The learned potential PET-MAD, first guess at the structure, which DFT may not use (10 atoms): 10 s on 4 vCPUs (Intel Xeon).", "r²SCAN single point, 5 runs (10 atoms): from 8 s (64 k-points, spin-polarised) to 18 s (256 k-points, spin-polarised, light settings) on 4 vCPUs, summing to 59 s.", "r²SCAN relaxation (10 atoms, 242 k-points, 4 steps): 8 s on 4 vCPUs (Intel Xeon 6975P-C).", "r²SCAN single point with band energies (10 atoms, 361 k-points, bands at 148 k-points): 11 s on 4 vCPUs (AMD EPYC 9R45).", "Together these used 5.9 vCPU-minutes."]}}